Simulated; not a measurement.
{"material": "amorphous SiO₂/largely crystalline HfO₂ with an oxide layer of 75% Ta and 25% Mo", "family": "dipole layers between amorphous silica and largely crystalline hafnia", "design": {"dopant": "Mo", "codopant": "Ta", "share": 75}, "added_cations_1e14_per_cm2": {"Mo": 1.81, "Ta": 5.44}, "method": "Learned potentials made this structure. NEP89 quenched the two films, and PET-MAD relaxed them, and then, with every mass set to 25 u, melted the middle of the stack at 5000 K, held it at 3200 K for 4.5 ps, cooled it to 1400 K in 9 ps and then to 100 K, and relaxed it. r²SCAN at 500 eV (PAW, Γ point, dipole correction) then relaxed it for up to 12 steps, towards 0.12 eV/Å. Atoms tagged 0 stayed where the potentials put them, and those tagged 2 moved as one body. The undoped stacks' and crystalline oxides' values were calculated beforehand in the DFT code, with the same PAW files. A threshold shift is the vacuum step of a blank, which is the same stack with a layer of HfO₂, less this stack's.", "check_against_measurements": "This method missed its check: for six elements, differences between mean shifts were 0.32 V off, where 0.25 was allowed and predicting no change gives 0.44. That supports a large change's direction, and not its size. The other quantities are unchecked. No measured shift was compared for Mo.", "limits": "There is no silicon channel, gate metal or fixed charge, and the layer was put at the interface by hand. The potentials have no explicit long-range electrostatics. PET-MAD's energies favour large dipoles more than r²SCAN's do, so it probably exaggerates differences between layers. The slab's free faces can set its gap. The melt's height is fixed by an assumed volume for each oxide, which the added thickness mostly repeats.", "note": "This is one small glass. Its step scatters from glass to glass by 0.6 to 1.2 V, depending on the layer, so only the mean of many is a prediction. A state's shares are as the DFT code divides it among the atoms, and another division would give other shares.", "zero_of_the_shifts": "The blank only adds HfO₂ to HfO₂, which should shift nothing, yet its vacuum step lies 0.26 ± 0.05 V from that of the stack with no layer, for an unknown cause. So the zero of these shifts is unsure by about that much, and those from the blank were mostly more negative than the measured ones.", "threshold_shift_of_all_cells_V": {"mean": -0.332, "standard_error": 0.071, "cells": 123, "mean_from_the_stack_with_no_layer": -0.061}, "r2SCAN": {"vacuum_step_hafnia_less_silica_eV": -2.039, "slab_gap_eV": 2.943, "highest_filled_state_shares": {"Si": 0.04, "O": 0.96, "Hf": 0.0, "Ta": 0.0, "Mo": 0.0}, "lowest_empty_state_shares": {"Si": 0.0, "O": 0.38, "Hf": 0.02, "Ta": 0.02, "Mo": 0.58}, "threshold_shift_V": 0.018, "largest_force_left_eV_per_angstrom": 0.438, "dopants": {"Mo": {"effective_coordination_number": 4.01, "oxygen_bond_angstrom": 1.779, "share_of_its_oxygens_on_Si": 0.33, "share_of_its_oxygens_on_Hf": 0.22}, "Ta": {"effective_coordination_number": 5.09, "oxygen_bond_angstrom": 1.951, "share_of_its_oxygens_on_Si": 0.21, "share_of_its_oxygens_on_Hf": 0.61}}, "Si_O_Si_bridges": 42, "oxygens_on_one_Si": 13, "O_O_bonds": 0}, "structure_from_the_learned_potentials": {"cell_angstrom": [10.5, 10.5, 30.0], "elements": "Si O O Si O O Si O O O O O O O O O O O Si Si O Si O O O O Si Si O O Si O O Si Si O Si O Si Si O O O O Si Si O O O O O O O Si Si O O O Si Si Si O O Si O O O Si O O O Si O Hf Hf O Hf O O O Hf O O Hf O O O O O O Hf Hf Hf O O O O Hf O Hf Hf O O Hf Hf O O Hf O Hf Hf O Hf O Hf O Hf O O O O O Hf O O Hf O O O Hf O O O O O O O O O O O Hf O Hf O O O O O O O Ta O Ta O Ta O O O O O Ta O Ta O O Mo O O O O Mo Ta", "tags": "11011001011100100110111101100100010001010000011110010010001101101000101011122212211221222112121122221112122112222112111122112212112121122122111211111111111111111111111111111", "positions_angstrom": [[5.149, 9.653, 11.03], [3.335, 6.628, 9.966], [6.627, 9.704, 5.49], [0.471, 0.572, 11.468], [4.054, 6.289, 12.769], [6.718, 4.893, 7.684], [4.509, 2.993, 8.397], [5.885, 2.923, 9.248], [7.6, 8.615, 7.782], [1.727, 1.102, 12.366], [6.742, 6.379, 12.693], [6.49, 9.791, 10.119], [5.556, 5.339, 5.347], [1.045, 4.351, 6.008], [3.939, 9.917, 10.0], [8.348, 3.036, 8.348], [1.243, 9.675, 5.621], [7.715, 4.652, 10.215], [10.299, 6.028, 10.884], [0.204, 8.68, 6.398], [0.817, 6.439, 12.167], [8.979, 9.923, 13.702], [3.401, 2.877, 13.43], [0.058, 7.24, 9.864], [4.457, 6.346, 7.467], [9.848, 0.117, 12.55], [4.418, 6.635, 11.187], [7.862, 9.688, 6.567], [9.864, 2.401, 6.311], [0.098, 4.596, 10.264], [4.021, 10.445, 8.507], [7.293, 3.114, 5.899], [2.915, 6.08, 5.374], [0.801, 3.166, 9.973], [3.371, 5.82, 8.529], [4.822, 3.277, 6.818], [7.117, 3.914, 8.928], [8.988, 9.392, 9.856], [1.555, 5.878, 6.263], [7.262, 6.015, 11.036], [3.652, 4.265, 8.947], [3.831, 10.454, 5.386], [1.917, 5.953, 7.845], [3.85, 1.557, 8.596], [6.113, 4.17, 6.346], [2.098, 2.698, 12.458], [7.376, 7.32, 10.05], [9.096, 8.282, 13.491], [5.028, 0.065, 12.358], [1.891, 1.73, 6.24], [5.171, 9.845, 7.525], [2.17, 3.18, 10.896], [8.015, 0.734, 7.056], [0.844, 2.901, 6.744], [7.489, 6.888, 16.702], [9.223, 9.119, 5.889], [2.683, 10.059, 7.671], [0.941, 3.118, 8.358], [10.475, 8.832, 9.57], [7.561, 8.768, 9.423], [2.395, 0.167, 6.185], [0.922, 3.55, 13.178], [6.156, 7.63, 17.237], [8.362, 2.306, 6.877], [0.875, 9.782, 10.546], [4.749, 7.971, 5.468], [0.517, 7.113, 6.006], [4.431, 6.442, 5.852], [8.901, 6.141, 11.69], [0.293, 8.938, 8.005], [0.009, 1.828, 10.514], [5.069, 9.499, 5.926], [2.366, 1.724, 19.384], [3.821, 0.362, 19.266], [6.558, 1.92, 20.537], [3.61, 9.086, 22.834], [4.728, 7.338, 23.122], [6.092, 0.335, 24.595], [4.23, 0.259, 17.242], [3.609, 5.592, 22.834], [4.725, 0.337, 23.12], [2.23, 4.604, 15.372], [2.157, 3.754, 20.624], [7.391, 9.081, 24.223], [3.61, 2.089, 22.832], [10.122, 7.312, 20.982], [8.86, 5.584, 22.834], [6.137, 2.081, 22.636], [8.535, 0.331, 24.645], [5.172, 9.128, 18.96], [8.412, 10.06, 17.331], [2.142, 9.085, 24.227], [1.012, 5.484, 20.493], [3.286, 3.839, 24.646], [4.968, 5.557, 19.065], [4.94, 3.815, 20.966], [8.535, 3.83, 24.644], [4.725, 3.84, 23.12], [8.54, 7.333, 24.651], [7.388, 2.08, 24.221], [5.679, 0.079, 14.212], [10.044, 5.45, 19.076], [7.88, 5.833, 17.881], [2.14, 2.087, 24.222], [8.818, 3.935, 18.257], [0.844, 3.838, 24.596], [8.862, 9.081, 22.833], [9.09, 7.296, 19.091], [7.315, 1.088, 18.334], [9.979, 7.333, 23.126], [9.975, 3.832, 23.121], [0.891, 9.076, 22.643], [7.39, 5.582, 24.223], [2.689, 9.303, 19.629], [6.556, 9.056, 20.513], [3.292, 7.34, 24.653], [0.925, 8.938, 20.497], [7.51, 0.298, 20.943], [4.947, 0.391, 20.95], [0.215, 0.398, 20.892], [6.138, 9.079, 22.639], [6.098, 7.333, 24.596], [3.61, 7.258, 19.404], [10.263, 3.818, 21.12], [6.094, 3.836, 24.594], [2.14, 5.588, 24.226], [4.212, 3.276, 17.106], [0.887, 2.081, 22.638], [10.084, 2.519, 19.038], [3.717, 3.881, 19.25], [6.138, 5.583, 22.638], [5.219, 1.862, 15.176], [0.888, 5.581, 22.64], [7.452, 3.795, 19.998], [9.373, 10.189, 15.258], [3.286, 0.339, 24.645], [8.859, 2.08, 22.83], [1.021, 7.568, 14.594], [0.848, 7.332, 24.601], [0.844, 0.337, 24.596], [7.49, 7.119, 20.451], [6.31, 5.472, 20.53], [2.141, 7.206, 20.774], [9.976, 0.332, 23.121], [4.977, 7.351, 20.968], [5.611, 5.687, 10.708], [7.084, 6.449, 15.228], [9.959, 3.97, 16.644], [6.601, 10.446, 16.257], [0.079, 8.546, 18.789], [4.939, 4.974, 14.854], [3.777, 3.553, 15.221], [2.499, 5.531, 18.955], [0.478, 3.749, 15.082], [7.969, 9.096, 19.022], [5.525, 6.607, 14.014], [5.138, 2.116, 18.996], [10.072, 2.035, 14.771], [7.14, 3.256, 17.034], [10.279, 0.471, 17.415], [4.965, 8.137, 11.512], [5.943, 1.882, 17.126], [1.612, 10.14, 15.263], [0.755, 2.234, 20.445], [5.09, 8.585, 14.845], [9.92, 5.385, 14.468], [10.328, 6.908, 13.639], [8.684, 7.983, 16.854], [7.443, 10.351, 13.532], [3.448, 7.874, 17.366], [1.752, 2.268, 15.913], [0.554, 0.828, 15.824], [4.85, 8.914, 16.921]]}, "structure_after_r2SCAN": {"cell_angstrom": [10.5, 10.5, 30.0], "elements": "Si O O Si O O Si O O O O O O O O O O O Si Si O Si O O O O Si Si O O Si O O Si Si O Si O Si Si O O O O Si Si O O O O O O O Si Si O O O Si Si Si O O Si O O O Si O O O Si O Hf Hf O Hf O O O Hf O O Hf O O O O O O Hf Hf Hf O O O O Hf O Hf Hf O O Hf Hf O O Hf O Hf Hf O Hf O Hf O Hf O O O O O Hf O O Hf O O O Hf O O O O O O O O O O O Hf O Hf O O O O O O O Ta O Ta O Ta O O O O O Ta O Ta O O Mo O O O O Mo Ta", "tags": "11011001011100100110111101100100010001010000011110010010001101101000101011122212211221222112121122221112122112222112111122112212112121122122111211111111111111111111111111111", "positions_angstrom": [[5.17, 9.576, 10.99], [3.34, 6.604, 9.971], [6.627, 9.704, 5.49], [0.479, 0.466, 11.434], [4.168, 6.084, 12.705], [6.718, 4.893, 7.684], [4.509, 2.993, 8.397], [5.883, 2.926, 9.249], [7.6, 8.615, 7.782], [1.756, 0.957, 12.32], [6.815, 6.375, 12.562], [6.515, 9.724, 10.104], [5.556, 5.339, 5.347], [1.045, 4.351, 6.008], [3.95, 9.897, 9.995], [8.348, 3.036, 8.348], [1.243, 9.675, 5.621], [7.759, 4.577, 10.227], [10.35, 5.96, 10.875], [0.204, 8.68, 6.398], [0.989, 6.262, 12.08], [9.129, 9.641, 13.64], [3.534, 2.632, 13.305], [0.126, 7.168, 9.848], [4.457, 6.346, 7.467], [9.826, 0.032, 12.502], [4.471, 6.557, 11.14], [7.862, 9.688, 6.567], [9.864, 2.401, 6.311], [0.13, 4.502, 10.306], [4.021, 10.445, 8.507], [7.293, 3.114, 5.899], [2.915, 6.08, 5.374], [0.822, 3.087, 9.964], [3.371, 5.82, 8.529], [4.822, 3.277, 6.818], [7.117, 3.914, 8.928], [9.028, 9.325, 9.874], [1.555, 5.878, 6.263], [7.34, 5.982, 10.96], [3.652, 4.265, 8.947], [3.831, 10.454, 5.386], [1.917, 5.953, 7.845], [3.85, 1.557, 8.596], [6.113, 4.17, 6.346], [2.18, 2.529, 12.392], [7.436, 7.264, 9.969], [9.759, 8.14, 13.566], [5.141, -0.016, 12.327], [1.891, 1.73, 6.24], [5.171, 9.845, 7.525], [2.213, 3.056, 10.854], [8.015, 0.734, 7.056], [0.844, 2.901, 6.744], [7.589, 6.495, 16.501], [9.223, 9.119, 5.889], [2.683, 10.059, 7.671], [0.941, 3.118, 8.358], [10.506, 8.753, 9.562], [7.602, 8.732, 9.407], [2.395, 0.167, 6.185], [1.067, 3.403, 13.188], [6.191, 7.171, 16.972], [8.362, 2.306, 6.877], [0.917, 9.676, 10.545], [4.749, 7.971, 5.468], [0.517, 7.113, 6.006], [4.431, 6.442, 5.852], [8.957, 6.108, 11.636], [0.293, 8.938, 8.005], [0.036, 1.736, 10.491], [5.069, 9.499, 5.926], [2.404, 1.239, 19.224], [3.857, -0.1, 19.095], [6.629, 1.413, 20.352], [3.64, 8.597, 22.651], [4.758, 6.848, 22.94], [6.123, -0.155, 24.412], [4.241, -0.175, 17.071], [3.639, 5.102, 22.651], [4.755, -0.153, 22.937], [2.502, 4.16, 15.356], [2.185, 3.272, 20.441], [7.421, 8.591, 24.04], [3.64, 1.599, 22.649], [10.158, 6.849, 20.815], [8.891, 5.094, 22.651], [6.167, 1.591, 22.453], [8.565, -0.159, 24.462], [5.248, 8.68, 18.76], [8.445, 9.663, 17.245], [2.173, 8.595, 24.044], [1.05, 5.01, 20.322], [3.316, 3.349, 24.463], [4.996, 5.086, 18.872], [4.956, 3.367, 20.788], [8.565, 3.34, 24.461], [4.755, 3.35, 22.937], [8.57, 6.843, 24.468], [7.418, 1.59, 24.038], [5.843, -0.296, 14.109], [10.076, 4.999, 18.934], [7.941, 5.438, 17.695], [2.17, 1.598, 24.039], [8.862, 3.526, 18.107], [0.874, 3.348, 24.413], [8.892, 8.591, 22.651], [9.134, 6.846, 18.936], [7.323, 0.655, 18.303], [10.009, 6.843, 22.943], [10.005, 3.342, 22.938], [0.921, 8.586, 22.46], [7.42, 5.092, 24.04], [2.754, 8.828, 19.471], [6.595, 8.58, 20.357], [3.322, 6.85, 24.47], [0.983, 8.462, 20.319], [7.557, -0.196, 20.843], [5.007, -0.107, 20.767], [0.247, -0.078, 20.698], [6.169, 8.589, 22.456], [6.128, 6.843, 24.414], [3.628, 6.769, 19.219], [10.292, 3.331, 20.936], [6.124, 3.346, 24.412], [2.17, 5.098, 24.043], [4.369, 2.851, 16.95], [0.917, 1.591, 22.455], [10.157, 2.097, 18.817], [3.758, 3.409, 19.078], [6.168, 5.093, 22.455], [5.379, 1.522, 15.029], [0.918, 5.092, 22.458], [7.473, 3.339, 19.823], [9.302, 10.068, 15.197], [3.316, -0.151, 24.462], [8.89, 1.59, 22.648], [1.863, 7.305, 14.453], [0.879, 6.842, 24.418], [0.874, -0.153, 24.413], [7.516, 6.641, 20.284], [6.329, 5.004, 20.351], [2.182, 6.728, 20.607], [10.006, -0.158, 22.938], [5.005, 6.87, 20.778], [5.672, 5.67, 10.588], [7.301, 6.089, 15.0], [9.931, 3.679, 16.474], [6.641, 10.074, 16.17], [0.176, 8.022, 18.617], [5.17, 4.701, 14.713], [4.093, 3.248, 15.036], [2.522, 5.054, 18.786], [0.682, 3.45, 15.096], [8.038, 8.651, 18.914], [5.647, 6.405, 13.919], [5.15, 1.652, 18.857], [10.277, 1.773, 14.663], [7.236, 2.782, 16.885], [10.296, -0.029, 17.395], [4.946, 8.075, 11.502], [6.0, 1.459, 17.01], [1.586, 9.913, 15.131], [0.786, 1.758, 20.251], [5.156, 8.264, 14.708], [10.468, 5.328, 14.631], [10.97, 6.768, 13.724], [8.734, 7.63, 16.711], [7.537, 9.637, 13.424], [3.482, 7.414, 17.195], [1.661, 1.98, 16.198], [0.559, 0.549, 15.844], [4.874, 8.484, 16.788]]}, "run_times": ["melt and quench of 2 cells with the learned potential PET-MAD, 64 runs (173 atoms): 2,261 to 5,002 s each on 4 vCPUs (AMD EPYC, Intel Xeon).", "r²SCAN relaxation, 128 runs (173 atoms): 143 to 1,154 s each on 16 vCPUs (AMD EPYC, Intel Xeon).", "HSE06 single point, 4 runs (173 atoms): 465 to 1,065 s each on 16 vCPUs (AMD EPYC, Intel Xeon)."]}